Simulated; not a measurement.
{"formula": "Mo5Mn", "space_group": "Cmmm", "property": "magnetic ground state among collinear orders", "method": {"name": "r²SCAN", "program": "dft", "known_error": "On metals of V to Ni other than oxides and halides in our tests, it told rightly whether a magnet has a net moment or is an antiferromagnet in 82 of 96, made strong magnets' net moments 14% too large on average, and gave moments to 13 of 22 that have no magnetic order. Its competing phases and elements may have used any of our builds. Put on one zero, their energies agreed within 0.13 meV per atom in nine of ten, but about one magnetic run in fifty ended in another state."}, "notes": ["The moments are spins alone, and a site's is that within a sphere whose radius is about 0.4 of its atom's shortest bond.", "A label such as Mo1 counts that element's sites, in the structure's order.", "The polarisation is averaged over about 0.1 eV.", "Moments that are too large can reverse the polarisation's sign, as they do in iron.", "In our tests r²SCAN made most magnetic metals' net moments too large, a few by over half. A weak moment can be several times too large, and even a large one may not be real."], "caution": "Some of these results are doubtful; see the notes after them.", "values": {"magnetic_order": "ferromagnetic", "kind_of_order_is_decided_in_this_method": true, "net_moment_μB_per_formula_unit": 2.24, "magnetisation_T": 0.29, "site_moments_μB": {"Mo1": -0.4, "Mo2": -0.3, "Mo3": 0.14, "Mn": 3.17}, "spin_polarisation_at_fermi_level_percent": 14, "list_of_orders": [{"order": "parallel spins", "energy_meV_per_magnetic_atom": 0}, {"order": "spins opposed in none of the Mn–Mn pairs at 3.15 Å, none at 4.40 Å and half at 6.96 Å", "energy_meV_per_magnetic_atom": 35}, {"order": "spins opposed in none of the Mn–Mn pairs at 3.15 Å, none at 4.40 Å and all at 6.96 Å", "energy_meV_per_magnetic_atom": 61}, {"order": "spins opposed in all of the Mn–Mn pairs at 3.15 Å, all at 4.40 Å and half at 6.96 Å", "energy_meV_per_magnetic_atom": 87}]}, "structure": {"cell": {"a": 4.4, "b": 13.201, "c": 3.15}, "sites": [["Mo", "2a", 0, 0, 0], ["Mo", "4i", 0, 0.3327, 0], ["Mo", "4j", 0, 0.1635, 0.5], ["Mn", "2c", 0.5, 0, 0.5]], "relaxed_in": "r²SCAN", "starting_structure": "a calculated one from the Alexandria database"}, "ground_state": {"method": "r²SCAN", "program": "dft", "energy_above_hull_meV_per_atom": 67}, "notes_on_the_results": {"notes": ["By their coarse meshes of k-points, the list's energies can be several meV off.", "The opposed moments on Mo are too small to count in the order's name, and over 0.5 μB they would make it ferrimagnetic.", "This is the lowest state found from ten collinear starts. The list's distances and energies, per Mn, are from rougher runs with fewer k-points, on the structure relaxed from parallel spins. With the two compared states relaxed and with the full k-points, the best other state of short period (spins opposed in none of the pairs at 3.15 Å, none at 4.40 Å and all at 6.96 Å) lies 70 meV per Mn higher. An order that turns over less often, as with two layers up and two down, or unevenly, as with one spin in four, lies closer to parallel spins, at +39 meV per Mn with the full k-points, but isn't counted as the best other state. The list leaves out further states, from +100 up."]}}